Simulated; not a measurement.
{"series": "The 90° Shockley partial, in its lowest form found, in diamond-cubic and zinc-blende crystals", "what_changes": "the host", "about": "These values are gathered from the members' own records, and the series may have further members that aren't given here. A pair of members is compared in the methods that have both. The methods disagree on it if two put it in opposite orders, each by more than any stated margin, and it's otherwise too close to tell if one is within that margin. Signs are counted likewise. A percentage is null where the mean size is within the margin. Agreement between methods doesn't show that they're right.", "quantities": [{"quantity": "the excess energy in that array, in eV for each Å of line", "methods_and_checks": ["Plane-wave PAW DFT, on periodic arrays of dislocations 1 to 4 nm apart. r²SCAN relaxed the structures, and the other methods are single points. This kind of calculation missed its check against measurements. Only 4 of 11 HSE06 level depths were within a factor of 1.5 (median error 61%), and those of partials in CdTe, ZnSe and GaN, which charge each other in these cells, were 680–850% too deep. r²SCAN matched 9 of 11 imaged forms, no better than guessing, missing AlN's edge and GaN's mixed core. Two spacings in CdTe were 1% and 11% too wide. Energies and bond lengths are unchecked."], "members": [{"member": "diamond", "r²SCAN": 1.998, "HSE06": 2.03, "dielectric-dependent r²SCAN hybrid": 2.072}, {"member": "c-BN", "note": "A core is split or spread over 4 Å, so its parts lie nearer to the other dislocation than its middle does, and its energy depends on this cell more than a compact one's.", "r²SCAN": 2.147, "HSE06": 2.244, "dielectric-dependent r²SCAN hybrid": 2.283}, {"member": "3C-SiC", "r²SCAN": 1.337, "HSE06": 1.314, "dielectric-dependent r²SCAN hybrid": 1.373}, {"member": "BP", "r²SCAN": 1.072, "HSE06": 1.082, "dielectric-dependent r²SCAN hybrid": 1.102}, {"member": "BAs", "r²SCAN": 0.907, "HSE06": 0.924, "dielectric-dependent r²SCAN hybrid": 0.938}, {"member": "ZnS", "note": "A core is split or spread over 7 Å, so its parts lie nearer to the other dislocation than its middle does, and its energy depends on this cell more than a compact one's.", "r²SCAN": 0.587, "HSE06": 0.587, "dielectric-dependent r²SCAN hybrid": 0.606}, {"member": "Si", "note": "", "r²SCAN": 0.54, "HSE06": 0.541, "dielectric-dependent r²SCAN hybrid": 0.554}, {"member": "GaP", "r²SCAN": 0.631, "HSE06": 0.63, "dielectric-dependent r²SCAN hybrid": 0.651}, {"member": "AlP", "r²SCAN": 0.69, "HSE06": 0.674, "dielectric-dependent r²SCAN hybrid": 0.708}, {"member": "ZnSe", "note": "A core is split or spread over 7 Å, so its parts lie nearer to the other dislocation than its middle does, and its energy depends on this cell more than a compact one's. In HSE06 the lowest form's Se core, which has taken electrons from the Zn core, narrows the gap by 1.46 eV, about 680% more than the 0.186 eV from luminescence (Worschech et al., 1999).", "r²SCAN": 0.506, "HSE06": 0.507, "dielectric-dependent r²SCAN hybrid": 0.524}, {"member": "GaAs", "r²SCAN": 0.558, "HSE06": 0.558, "dielectric-dependent r²SCAN hybrid": 0.575}, {"member": "Ge", "r²SCAN": 0.482, "HSE06": 0.484, "dielectric-dependent r²SCAN hybrid": 0.492}, {"member": "AlAs", "r²SCAN": 0.624, "HSE06": 0.608, "dielectric-dependent r²SCAN hybrid": 0.642}, {"member": "InP", "r²SCAN": 0.484, "HSE06": 0.494, "dielectric-dependent r²SCAN hybrid": 0.502}, {"member": "InAs", "note": "In r²SCAN and LAK a filled level lies above the crystal's conduction edge. Only the small cell keeps those electrons there, and a lone core would probably give them up.", "r²SCAN": 0.437, "HSE06": 0.446, "LAK": 0.468}, {"member": "ZnTe", "note": "In r²SCAN this cell has little or no gap, so its energy and structure may depend on the few k-points along the line, and a hybrid's gap or moments there can be false. The DFT code warned of unstable_filling in the dielectric-dependent r²SCAN hybrid.", "r²SCAN": 0.433, "HSE06": 0.449, "dielectric-dependent r²SCAN hybrid": 0.456}, {"member": "GaSb", "r²SCAN": 0.424, "HSE06": 0.43, "dielectric-dependent r²SCAN hybrid": 0.436}, {"member": "AlSb", "r²SCAN": 0.461, "HSE06": 0.458, "dielectric-dependent r²SCAN hybrid": 0.475}, {"member": "CdTe", "note": "In r²SCAN this cell has little or no gap, so its energy and structure may depend on the few k-points along the line, and a hybrid's gap or moments there can be false. A core is split or spread over 8 Å, so its parts lie nearer to the other dislocation than its middle does, and its energy depends on this cell more than a compact one's. In HSE06 the lowest form's Te core, which has taken electrons from the Cd core, narrows the gap by 1.1 eV, about 840% more than the 0.119 eV from luminescence (Hildebrandt et al., 1997).", "r²SCAN": 0.341, "HSE06": 0.348, "dielectric-dependent r²SCAN hybrid": 0.355}], "agreement": {"margin": 0.005, "all methods": {"on_each_member's_sign": {"agree": 19, "disagree": 0}, "on_each_pair's_order": {"agree": 169, "disagree": 0, "too_close_to_tell": 2}}, "HSE06 against r²SCAN": {"on_each_member's_sign": {"agree": 19, "disagree": 0}, "on_each_pair's_order": {"agree": 169, "disagree": 0, "too_close_to_tell": 2}, "mean_difference": 0.00784, "mean_absolute_difference_as_percent_of_the_mean_size": 1.8, "mean_absolute_difference_in_changes_between_members_as_percent_of_their_mean_size": 4.6}, "dielectric-dependent r²SCAN hybrid against r²SCAN": {"on_each_member's_sign": {"agree": 18, "disagree": 0}, "on_each_pair's_order": {"agree": 152, "disagree": 0, "too_close_to_tell": 1}, "mean_difference": 0.029, "mean_absolute_difference_as_percent_of_the_mean_size": 3.7, "mean_absolute_difference_in_changes_between_members_as_percent_of_their_mean_size": 4.7}}}, {"quantity": "how far the array's Kohn–Sham gap lies below the crystal's, in eV", "methods_and_checks": ["Plane-wave PAW DFT, on periodic arrays of dislocations 1 to 4 nm apart. r²SCAN relaxed the structures, and the other methods are single points. This kind of calculation missed its check against measurements. Only 4 of 11 HSE06 level depths were within a factor of 1.5 (median error 61%), and those of partials in CdTe, ZnSe and GaN, which charge each other in these cells, were 680–850% too deep. r²SCAN matched 9 of 11 imaged forms, no better than guessing, missing AlN's edge and GaN's mixed core. Two spacings in CdTe were 1% and 11% too wide. Energies and bond lengths are unchecked."], "members": [{"member": "diamond", "r²SCAN": 0.5, "HSE06": 0.49, "dielectric-dependent r²SCAN hybrid": 0.49}, {"member": "c-BN", "note": "A core is split or spread over 4 Å, so its parts lie nearer to the other dislocation than its middle does, and its energy depends on this cell more than a compact one's.", "r²SCAN": 4.43, "HSE06": 4.38, "dielectric-dependent r²SCAN hybrid": 4.41}, {"member": "3C-SiC", "r²SCAN": 0.47, "HSE06": 0.49, "dielectric-dependent r²SCAN hybrid": 0.5}, {"member": "BP", "r²SCAN": 0.65, "HSE06": 0.71, "dielectric-dependent r²SCAN hybrid": 0.69}, {"member": "BAs", "r²SCAN": 0.98, "HSE06": 1.0, "dielectric-dependent r²SCAN hybrid": 1.02}, {"member": "ZnS", "note": "A core is split or spread over 7 Å, so its parts lie nearer to the other dislocation than its middle does, and its energy depends on this cell more than a compact one's.", "r²SCAN": 2.19, "HSE06": 2.33, "dielectric-dependent r²SCAN hybrid": 2.42}, {"member": "Si", "note": "", "r²SCAN": 0.26, "HSE06": 0.27, "dielectric-dependent r²SCAN hybrid": 0.27}, {"member": "GaP", "r²SCAN": 1.03, "HSE06": 1.04, "dielectric-dependent r²SCAN hybrid": 1.08}, {"member": "AlP", "r²SCAN": 1.28, "HSE06": 1.24, "dielectric-dependent r²SCAN hybrid": 1.32}, {"member": "ZnSe", "note": "A core is split or spread over 7 Å, so its parts lie nearer to the other dislocation than its middle does, and its energy depends on this cell more than a compact one's. In HSE06 the lowest form's Se core, which has taken electrons from the Zn core, narrows the gap by 1.46 eV, about 680% more than the 0.186 eV from luminescence (Worschech et al., 1999).", "r²SCAN": 1.62, "HSE06": 1.79, "dielectric-dependent r²SCAN hybrid": 1.85}, {"member": "GaAs", "r²SCAN": 0.34, "HSE06": 0.41, "dielectric-dependent r²SCAN hybrid": 0.42}, {"member": "Ge", "r²SCAN": 0.12, "HSE06": 0.21, "dielectric-dependent r²SCAN hybrid": 0.16}, {"member": "AlAs", "r²SCAN": 1.29, "HSE06": 1.17, "dielectric-dependent r²SCAN hybrid": 1.32}, {"member": "InP", "r²SCAN": 0.47, "HSE06": 0.52, "dielectric-dependent r²SCAN hybrid": 0.53}, {"member": "InAs", "note": "In r²SCAN and LAK a filled level lies above the crystal's conduction edge. Only the small cell keeps those electrons there, and a lone core would probably give them up.", "r²SCAN": -0.07, "HSE06": 0.06, "LAK": 0.07}, {"member": "ZnTe", "note": "In r²SCAN this cell has little or no gap, so its energy and structure may depend on the few k-points along the line, and a hybrid's gap or moments there can be false. The DFT code warned of unstable_filling in the dielectric-dependent r²SCAN hybrid.", "r²SCAN": 1.8, "HSE06": 2.24, "dielectric-dependent r²SCAN hybrid": 2.5}, {"member": "GaSb", "r²SCAN": 0.12, "HSE06": 0.19, "dielectric-dependent r²SCAN hybrid": 0.17}, {"member": "AlSb", "r²SCAN": 0.98, "HSE06": 0.95, "dielectric-dependent r²SCAN hybrid": 1.02}, {"member": "CdTe", "note": "In r²SCAN this cell has little or no gap, so its energy and structure may depend on the few k-points along the line, and a hybrid's gap or moments there can be false. A core is split or spread over 8 Å, so its parts lie nearer to the other dislocation than its middle does, and its energy depends on this cell more than a compact one's. In HSE06 the lowest form's Te core, which has taken electrons from the Cd core, narrows the gap by 1.1 eV, about 840% more than the 0.119 eV from luminescence (Hildebrandt et al., 1997).", "r²SCAN": 1.17, "HSE06": 1.27, "dielectric-dependent r²SCAN hybrid": 1.32}], "agreement": {"margin": 0.03, "all methods": {"on_each_member's_sign": {"agree": 18, "disagree": 1}, "on_each_pair's_order": {"agree": 162, "disagree": 2, "too_close_to_tell": 7}}, "HSE06 against r²SCAN": {"on_each_member's_sign": {"agree": 18, "disagree": 1}, "on_each_pair's_order": {"agree": 163, "disagree": 1, "too_close_to_tell": 7}, "mean_difference": 0.0595, "mean_absolute_difference_as_percent_of_the_mean_size": 8.2, "mean_absolute_difference_in_changes_between_members_as_percent_of_their_mean_size": 11.5}, "dielectric-dependent r²SCAN hybrid against r²SCAN": {"on_each_member's_sign": {"agree": 18, "disagree": 0}, "on_each_pair's_order": {"agree": 144, "disagree": 1, "too_close_to_tell": 8}, "mean_difference": 0.0994, "mean_absolute_difference_as_percent_of_the_mean_size": 9.4, "mean_absolute_difference_in_changes_between_members_as_percent_of_their_mean_size": 13.3}}}]}